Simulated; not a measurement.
{"formula": "C9H13Cl2CuN3", "space_group": "P-1", "property": "refractive index and optical absorption", "method": {"name": "r²SCAN+rVV10 by independent particles, moved to HSE06's gap, without excitons, local fields, phonons or spin–orbit coupling", "program": "dft", "known_error": "We have no test on magnets, and in our tests on 54 other crystals with direct gaps over 1.2 eV, it missed the refractive index measured below the gap by 3% on average."}, "notes": ["In a magnet one shift for all transitions is crude, and those within an ion's own shell, which colour many such crystals, are missing. Local fields, which are strong in a molecule or a molecular ion, would lower the index most along its bonds, and can halve the birefringence.", "The onsets share the error of HSE06's gap. In our tests on 44 magnetic insulators of 3d metals, HSE06 missed the measured gap, mostly an edge of absorption, by 0.7 eV on average, and was usually too wide.", "Coordinates of k are in the reciprocal axes of the conventional cell.", "The remaining notes are on the crystal's structure and ground state.", "r²SCAN binds monovalent Cu in halides too weakly against divalent Cu and the metal, by 0.3 to 0.5 eV for each Cu atom in our tests against measurement. So it makes the real CuCl, CuBr and CuI unstable, and halides with less Cu too stable.", "Without a U, the gap in r²SCAN+rVV10 of a compound with moments on an open d shell can be several times too narrow.", "r²SCAN+rVV10 can choose the wrong magnetic order, or give one to a crystal that really has none."], "structure": {"cell": {"a": 7.243, "b": 8.565, "c": 9.321, "alpha": 80.96, "beta": 77.2, "gamma": 84.5}, "sites": [["N", "2i", 0.1068, 0.3154, 0.0387], ["N", "2i", 0.1286, 0.7159, 0.532], ["N", "2i", 0.1926, 0.7842, 0.7813], ["H", "2i", 0.0702, 0.8333, 0.2132], ["H", "2i", 0.0855, 0.8216, 0.4769], ["H", "2i", 0.1177, 0.6284, 0.472], ["H", "2i", 0.2293, 0.2667, 0.6229], ["H", "2i", 0.2748, 0.9894, 1.0104], ["H", "2i", 0.304, 0.9535, 0.6077], ["H", "2i", 0.3565, 0.4223, 0.0061], ["H", "2i", 0.3737, 0.8021, 0.0616], ["H", "2i", 0.3883, 0.6055, 0.5691], ["H", "2i", 0.4102, 0.7737, 0.4289], ["H", "2i", 0.4488, 0.397, 0.7372], ["H", "2i", 0.4592, 0.9035, 0.8796], ["H", "2i", 0.4806, 0.8227, 0.6763], ["Cu", "2i", 0.0303, 0.2982, 0.2616], ["C", "2i", 0.0135, 0.7537, 0.0208], ["C", "2i", 0.027, 0.2259, 0.8304], ["C", "2i", 0.195, 0.2798, 0.7401], ["C", "2i", 0.1869, 0.8067, 0.915], ["C", "2i", 0.2666, 0.3676, 0.9519], ["C", "2i", 0.3161, 0.3523, 0.8016], ["C", "2i", 0.3336, 0.8795, 0.9669], ["C", "2i", 0.3296, 0.7248, 0.5375], ["C", "2i", 0.3391, 0.8303, 0.6518], ["Cl", "2i", 0.2097, 0.0417, 0.3111], ["Cl", "2i", 0.2467, 0.4581, 0.2961]], "relaxed_in": "r²SCAN+rVV10", "starting_structure": "a measured one from the Crystallography Open Database"}, "values": {"refractive_index_at_long_wavelengths": 1.76, "electronic_permittivity": 3.09, "refractive_index_at_589_nm": 1.8, "refractive_index_at_589_nm_by_polarisation": {"at 34° from b": 1.61, "at 30° from a": 1.85, "at 24° from c": 1.93}, "birefringence_at_long_wavelengths": 0.285, "birefringence_at_589_nm": 0.326, "abbe_number": 22, "onset_of_direct_absorption_at_1_per_μm_eV": 3.28, "onset_above_band_gap_eV": 0.06, "onset_of_direct_absorption_at_10_per_μm_eV": 4.05, "direct_absorption_at_589_nm_per_μm": 0, "efficiency_of_an_ideal_solar_cell_0.5_μm_thick_by_direct_absorption_percent": 1.6}, "ground_state": {"method": "r²SCAN+rVV10", "program": "dft", "energy_above_hull_meV_per_atom": 187, "magnetic_order": "antiferromagnetic"}, "notes_on_the_results": {"notes": ["Every transition is moved up by 1.60 eV, which makes the least direct gap 3.28 eV, as in HSE06. The band gap in HSE06 is 3.22 eV, and without phonons nothing is absorbed between the two.", "The transition across r²SCAN+rVV10's least direct gap, at the zone-boundary point k = (0, 0.5, 0), is forbidden or nearly so: its Kane energy 2|p|²/m is under 0.01 eV. The first transition at that point whose mean Kane energy is 1 eV or more lies 2.19 eV higher.", "Some polarisation reaches 1 per μm at 3.28 eV, and at 3.79 eV all of them do, a spread of 0.50 eV. The first polarisation lies at 38° from b and the last at 32° from a, 43° apart. In between, the strongest absorption falls back to 0.20 per μm, at 3.52 eV.", "Up to 10 eV, the mean ε₂, smoothed by 0.1 eV, has 6 peaks, of which the lowest in energy and the most prominent are 0.81 at 4.1 eV, 1.1 at 4.8 eV, 3.1 at 5.5 eV and 2.1 at 6.6 eV.", "The remaining notes are on the crystal's structure and ground state.", "Its volume ends 6% smaller than in the measured structure from which it began. The calculation leaves out thermal and zero-point expansion."]}, "run_times": {"this_property": ["HSE06 single point with band energies (56 atoms, 18 k-points, bands at 6 k-points, spin-polarised): 87 s on 32 vCPUs (Intel Xeon).", "r²SCAN+rVV10 single point with independent-particle optics (56 atoms, 75 k-points, 232 bands, k·p interpolation between the k-points, spin-polarised): 7.2 min on 16 vCPUs (Intel Xeon).", "r²SCAN+rVV10 single point with independent-particle optics (56 atoms, 75 k-points, 1 k-point for the optics, 73 empty bands, spin-polarised): 4.4 min on 16 vCPUs (Intel Xeon).", "Together these used 3.9 vCPU-hours."]}}